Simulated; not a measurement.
{"formula": "Ta3Ru4Zn", "space_group": "P4/mmm", "property": "optical response and colour of a metal", "method": {"name": "r²SCAN", "program": "dft", "known_error": "In our tests on 21 metals, its reflectance near 633 nm missed the measured one by 4 percentage points in the median, but by 19 to 28 in copper, TiN and AuAl₂, and in an earlier test by 38 in VN."}, "notes": ["The spectrum is that of independent particles, without local fields or spin–orbit coupling. The free electrons' damping isn't calculated, but taken as 0.1 eV. The transitions between bands are smeared by 0.1 eV, and their lifetimes, which would smooth peaks and dips, are left out.", "A reflectance is a flat surface's at normal incidence, and the colour is that of its mirror reflection in daylight. They and ε are means over polarisations. The film is free-standing and has that mean ε, and the sunlight is AM1.5G. The sphere is far smaller than the wavelength, and a value for a range is a mean over photon energy.", "The lowest plasmon is taken as the first energy at which ε₁ rises through zero with an ε₂ under 2, or under 5 if that zero is sharp. The strongest peak of energy loss can lie far higher. Over 8 eV ε₁ often grazes zero, so the plasmon can be many eV wide, and another zero could have counted. Its energy hasn't been tested against measurement."], "values": {"unscreened_plasma_energy_of_free_electrons_eV": 3.43, "least_unscreened_plasma_energy_over_polarisations_eV": 3.33, "polarisation_of_plasmon_and_onset": "none, as they are those of the mean ε", "lowest_plasmon_eV": 16.47, "interband_onset_eV": null, "reflectance_percent": {"450 nm": 57, "550 nm": 53, "633 nm": 54, "650 nm": 55}, "permittivity_at_633_nm": {"ε1": 14, "ε2": 28}, "interband_ε2": {"0.5 eV": 25, "0.75 eV": 27, "1 eV": 24, "1.25 eV": 21, "1.5 eV": 27, "2 eV": 27, "3 eV": 27, "5 eV": 16}, "colour_CIELAB": {"L*": 78, "a*": 1, "b*": -3, "C*": 3}, "sunlight_absorbed_by_an_opaque_piece_percent": 45, "daylight_through_a_10_nm_film_percent": 15, "width_of_hyperbolic_range_eV": 0.0, "absorption_of_a_small_sphere_in_water_um2_per_um3": {"400 to 700 nm": 7.3, "700 to 1350 nm": 2.9}, "mean_interband_ε2_from_800_to_2500_nm": 25}, "structure": {"cell": {"a": 4.406, "c": 6.211}, "sites": [["Ta", "1a", 0, 0, 0], ["Ta", "1b", 0, 0, 0.5], ["Ta", "1c", 0.5, 0.5, 0], ["Ru", "4i", 0, 0.5, 0.2515], ["Zn", "1d", 0.5, 0.5, 0.5]], "relaxed_in": "r²SCAN", "starting_structure": "a guess, made by putting other elements into another crystal's structure, and relaxing or resizing it with learned potentials"}, "ground_state": {"method": "r²SCAN", "program": "dft", "energy_above_hull_meV_per_atom": 0, "magnetic_order": "none"}, "notes_on_the_results": {"notes": ["The free electrons' plasma energy is 3.43 eV (3.5 across c and 3.3 along c). The mean ε₁ first rises through zero at 0.55 eV, but with an ε₂ of 32 that is too damped to count as a plasmon. The lowest zero that is sharp, or has little loss, is the plasmon at 16.47 eV.", "Up to 8 eV, the mean ε₂ of the transitions between bands has local peaks of 32 at 1.8 eV and 31 at 2.6 eV. It is already over 1 at 0.3 eV, the lowest energy that is looked at, so no onset is given. A clear window, in which it stays under 1 just above the plasmon, is looked for only where the plasmon lies under 5 eV.", "At 633 nm, depending on the polarisation, it reflects 54% across c and 56% along c, a contrast of 2 points.", "The absorption of a small sphere of it in water has no strong, clear peak between 0.5 and 5 eV, but rises to 33 μm² per μm³ by 5 eV. The sphere's plasmon needs ε₁ near −3.5 and a small ε₂.", "From 3.50 eV to 4.31 eV, ε₁ is negative for one polarisation and positive for another, and that is the widest of several such stretches. But to count as hyperbolic it has to be larger in size than ε₂ in both, and no such range is 0.05 eV wide. Within that stretch it comes nearest at 3.88 eV, where ε is −1.9 + 21i across c and 3.6 + 20i along c."]}, "run_times": {"this_property": ["r²SCAN single point with independent-particle optics (8 atoms, 490 k-points, 245-point k-mesh for the optics, 133 bands, k·p interpolation between the k-points): 85 s on 4 vCPUs (Intel Xeon)."]}}